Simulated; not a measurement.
{"material": "Na(110) on MgO(110) (rock salt structure)", "family": "metal films on oxides and halides", "design": {"metal": "Na(110)", "substrate": "MgO(110)"}, "interface": "Na(110) on MgO(110) (rock salt structure)", "metal_structure": "bcc", "model": "A clean film on a clean face, at 0 K. It is strained to a common cell with at least six of its atoms to a layer, and never to a smaller one or a multiple of that, even where the two lattices match, so it usually meets the face at many different sites. The work of adhesion is the work to part them, or twice the metal's surface energy if that is less. The contact angle follows from it by the Young–Dupré equation.", "method": "r²SCAN+rVV10 with PAW at 450 eV, in the DFT code. The learned potential PET-MAD searched for the face's reconstruction and the film's placing, and DFT relaxed the lowest that it found, with the ceramic's lower half held and the film's outer layers rigid. There is no dipole correction. Each material's crystal and surface energy, and an insulator's band edges, were calculated once beforehand, and aren't among this design's timed runs.", "check_against_measurements": {"summary": "The work of adhesion was compared with published wetting, mostly read at second hand (Harding 1970, Ogino 1973, Li 1992, Gladkikh 2015, and others). Nearly all is of liquid drops, whose works were divided by 0.78, the median ratio of the liquids' measured tensions to the calculated surface energies. On 46 pairs, changes were 0.73 J/m² off, against 0.84 for predicting none, but changes of substrate alone were no better than predicting none, and Fe, Co and Ni on silica came out about 1 J/m² too low. So the least change is supported only for a change of metal. A single contact angle, fitted to all pairs, does better, at 0.60. Pairs that reacted in the laboratory were left out, though some are allowed here, such as Ti on MgO. The angle was not scored, and the height and the barrier are unchecked. Three pairs that were found later, on Y₂O₃ and BaTiO₃, were missed by 0.4 to 0.6 J/m², and leave those figures nearly as they are. Only 16 of the listed crystals were compared, so the rest are unchecked, as are films of Sb, Bi and compounds.", "properties": {"work of adhesion": {"bar": "missed, with an error in a change of 0.73 J/m² where at most 0.45 was allowed, and 73% of signs right where 80% were needed", "least_change_taken_as_resolved": "0.8 J/m²"}}, "failed": {"a work of adhesion's change between two substrates": "an error in a change of 0.68 J/m², against a bar of 0.45 and 0.60 for predicting no change"}}, "caution": "Some of these results are doubtful; see the notes after them.", "work_of_adhesion_J_per_m2": 0.53, "work_to_part_J_per_m2": 1.23, "work_to_part_before_sides_relax_J_per_m2": 1.55, "work_to_part_by_PET_MAD_J_per_m2": 1.0, "given_back_as_sides_relax_J_per_m2": {"film": 0.3, "ceramic": 0.03}, "contact_angle_degrees": 0, "metal_surface_energy_J_per_m2": 0.26, "ceramic_surface_energy_mean_of_both_faces_J_per_m2": 2.67, "first_layer_above_highest_ceramic_atom_angstrom": 1.85, "first_layer_to_nearest_ceramic_atom": {"Na–O": {"least_angstrom": 2.35, "mean_angstrom": 2.37, "film_atoms": 6, "film_atoms_near_the_least": 6, "near_means_within_angstrom": 0.35}, "Na–Mg": {"least_angstrom": 3.17, "mean_angstrom": 3.18, "film_atoms": 6, "film_atoms_near_the_least": 6, "near_means_within_angstrom": 0.35}}, "in_the_top_angstrom_of_a_cell_of_the_bare_face": "1 O and 1 Mg", "area_angstrom2": 74.7, "film_principal_strains": [-0.0033, -0.0033], "angle_as_laid_between_film_shortest_in_plane_bond_and_face_shortest_repeat_degrees": 35.3, "k_mesh": [4, 3, 1], "electron_barrier_with_HSE06_edges_eV": 2.3, "ceramic_HSE06_gap_on_its_mesh_eV": 6.61, "barrier_range_over_the_middle_atoms_eV": 0.24, "barrier_definition": "The bulk's HSE06 conduction edge, lined up on the electrostatic potential at the slab's middle atoms, less the slab's r²SCAN+rVV10 Fermi level. The range is the span of those atoms' line-ups. That span is between single sites of a thin, relaxed slab, and isn't the mean's error. In 173 test designs the innermost atoms alone moved the mean by at most about 0.25 eV.", "bulk_HSE06_and_r2SCAN_edges_seconds_on_16_CPUs": 3, "structure_relaxed_by_PET_MAD": {"cell_angstrom": [[5.933, 4.195, 0.0], [-5.933, 8.39, 0.0], [0.0, 0.0, 29.333]], "elements": ["O", "O", "O", "O", "O", "O", "Mg", "Mg", "Mg", "Mg", "Mg", "Mg", "O", "O", "O", "O", "O", "O", "Mg", "Mg", "Mg", "Mg", "Mg", "Mg", "O", "O", "O", "O", "O", "O", "Mg", "Mg", "Mg", "Mg", "Mg", "Mg", "O", "O", "O", "O", "O", "O", "Mg", "Mg", "Mg", "Mg", "Mg", "Mg", "O", "O", "O", "O", "O", "O", "Mg", "Mg", "Mg", "Mg", "Mg", "Mg", "O", "O", "O", "O", "O", "O", "Mg", "Mg", "Mg", "Mg", "Mg", "Mg", "Na", "Na", "Na", "Na", "Na", "Na", "Na", "Na", "Na", "Na", "Na", "Na", "Na", "Na", "Na", "Na", "Na", "Na", "Na", "Na", "Na", "Na", "Na", "Na"], "positions_angstrom": [[-2.969, 6.295, 5.5], [2.964, 2.1, 5.5], [-0.003, 2.1, 5.5], [-0.003, 6.295, 5.5], [-0.003, 10.49, 5.5], [2.964, 6.295, 5.5], [2.964, 8.39, 5.569], [-2.969, 8.39, 5.569], [5.93, 4.195, 5.569], [-0.002, 4.195, 5.569], [-0.002, 8.39, 5.569], [2.964, 4.195, 5.569], [-1.485, 4.196, 6.916], [-1.485, 8.391, 6.916], [-4.452, 8.391, 6.916], [1.481, 4.196, 6.916], [1.481, 8.391, 6.916], [4.448, 4.196, 6.916], [-1.484, 6.293, 6.87], [-1.484, 10.488, 6.87], [1.482, 2.097, 6.87], [1.482, 6.293, 6.87], [1.482, 10.488, 6.87], [4.449, 6.293, 6.87], [-2.966, 6.293, 8.44], [2.966, 2.098, 8.44], [0.0, 2.098, 8.44], [-0.0, 6.293, 8.44], [0.0, 10.488, 8.44], [2.966, 6.293, 8.44], [-2.966, 4.195, 8.44], [-2.966, 8.39, 8.44], [0.0, 0.0, 8.44], [0.0, 4.195, 8.44], [0.0, 8.39, 8.44], [2.966, 4.195, 8.44], [-1.483, 4.195, 9.915], [-1.482, 8.389, 9.913], [-4.449, 8.391, 9.911], [1.484, 4.196, 9.914], [1.484, 8.389, 9.914], [4.45, 4.197, 9.913], [-1.484, 6.291, 9.878], [-1.482, 10.488, 9.876], [1.484, 2.098, 9.876], [1.483, 6.292, 9.883], [-4.449, 6.292, 9.878], [-1.482, 2.098, 9.879], [-2.965, 6.291, 11.416], [2.97, 2.098, 11.414], [-0.001, 2.099, 11.417], [0.003, 6.292, 11.427], [0.002, 10.489, 11.414], [2.965, 6.292, 11.429], [2.966, 8.386, 11.44], [-2.963, 8.391, 11.431], [5.934, 4.197, 11.433], [0.002, 4.197, 11.44], [0.003, 8.388, 11.437], [2.967, 4.197, 11.437], [-1.482, 4.196, 12.875], [-1.483, 8.393, 12.864], [-4.447, 8.392, 12.858], [1.486, 4.189, 12.87], [1.483, 8.394, 12.87], [4.456, 4.193, 12.869], [-1.486, 6.291, 12.797], [-1.479, 10.492, 12.791], [1.485, 2.098, 12.792], [1.483, 6.292, 12.829], [1.484, 10.493, 12.795], [4.453, 6.294, 12.803], [2.949, 8.46, 14.76], [5.91, 12.576, 14.725], [0.031, 12.559, 14.761], [-2.973, 8.44, 14.721], [0.0, 16.721, 14.758], [-2.95, 12.592, 14.727], [4.313, 8.315, 18.074], [1.348, 6.263, 17.429], [3.352, 11.642, 17.934], [0.282, 9.89, 17.854], [2.223, 15.084, 17.766], [-0.848, 13.3, 17.997], [2.281, 9.019, 20.856], [5.247, 11.116, 20.856], [1.292, 12.515, 20.856], [-1.675, 10.417, 20.856], [0.303, 16.011, 20.856], [-2.664, 13.913, 20.856], [4.258, 8.319, 23.833], [1.292, 6.222, 23.833], [3.269, 11.815, 23.833], [0.303, 9.718, 23.833], [2.281, 15.311, 23.833], [-0.686, 13.214, 23.833]]}, "structure_relaxed_by_DFT": {"cell_angstrom": [[5.933, 4.195, 0.0], [-5.933, 8.39, 0.0], [0.0, 0.0, 29.333]], "elements": ["O", "O", "O", "O", "O", "O", "Mg", "Mg", "Mg", "Mg", "Mg", "Mg", "O", "O", "O", "O", "O", "O", "Mg", "Mg", "Mg", "Mg", "Mg", "Mg", "O", "O", "O", "O", "O", "O", "Mg", "Mg", "Mg", "Mg", "Mg", "Mg", "O", "O", "O", "O", "O", "O", "Mg", "Mg", "Mg", "Mg", "Mg", "Mg", "O", "O", "O", "O", "O", "O", "Mg", "Mg", "Mg", "Mg", "Mg", "Mg", "O", "O", "O", "O", "O", "O", "Mg", "Mg", "Mg", "Mg", "Mg", "Mg", "Na", "Na", "Na", "Na", "Na", "Na", "Na", "Na", "Na", "Na", "Na", "Na", "Na", "Na", "Na", "Na", "Na", "Na", "Na", "Na", "Na", "Na", "Na", "Na"], "positions_angstrom": [[-2.969, 6.295, 5.5], [2.964, 2.1, 5.5], [-0.003, 2.1, 5.5], [-0.003, 6.295, 5.5], [-0.003, 10.49, 5.5], [2.964, 6.295, 5.5], [2.964, 8.39, 5.569], [-2.969, 8.39, 5.569], [5.93, 4.195, 5.569], [-0.002, 4.195, 5.569], [-0.002, 8.39, 5.569], [2.964, 4.195, 5.569], [-1.485, 4.196, 6.916], [-1.485, 8.391, 6.916], [-4.452, 8.391, 6.916], [1.481, 4.196, 6.916], [1.481, 8.391, 6.916], [4.448, 4.196, 6.916], [-1.484, 6.293, 6.87], [-1.484, 10.488, 6.87], [1.482, 2.097, 6.87], [1.482, 6.293, 6.87], [1.482, 10.488, 6.87], [4.449, 6.293, 6.87], [-2.966, 6.293, 8.44], [2.966, 2.098, 8.44], [0.0, 2.098, 8.44], [0.0, 6.293, 8.44], [0.0, 10.488, 8.44], [2.966, 6.293, 8.44], [-2.966, 4.195, 8.44], [-2.966, 8.39, 8.44], [0.0, 0.0, 8.44], [0.0, 4.195, 8.44], [0.0, 8.39, 8.44], [2.966, 4.195, 8.44], [-1.484, 4.195, 9.905], [-1.483, 8.39, 9.904], [-4.45, 8.39, 9.903], [1.483, 4.195, 9.904], [1.483, 8.39, 9.904], [4.45, 4.196, 9.904], [-1.483, 6.291, 9.882], [-1.483, 10.488, 9.881], [1.483, 2.098, 9.881], [1.483, 6.292, 9.884], [-4.45, 6.292, 9.881], [-1.484, 2.098, 9.882], [-2.967, 6.291, 11.408], [2.967, 2.098, 11.407], [-0.001, 2.098, 11.409], [-0.0, 6.291, 11.412], [-0.001, 10.488, 11.406], [2.965, 6.292, 11.412], [2.964, 8.388, 11.44], [-2.966, 8.389, 11.434], [5.933, 4.196, 11.436], [-0.0, 4.196, 11.44], [-0.001, 8.388, 11.436], [2.966, 4.197, 11.438], [-1.485, 4.193, 12.859], [-1.486, 8.39, 12.85], [-4.45, 8.39, 12.849], [1.484, 4.192, 12.852], [1.48, 8.392, 12.852], [4.452, 4.197, 12.854], [-1.485, 6.288, 12.794], [-1.483, 10.49, 12.79], [1.484, 2.1, 12.791], [1.481, 6.291, 12.808], [1.481, 10.486, 12.79], [4.449, 6.295, 12.794], [2.947, 8.419, 14.729], [5.913, 12.554, 14.688], [0.021, 12.56, 14.705], [-2.974, 8.425, 14.69], [0.001, 16.747, 14.724], [-2.952, 12.612, 14.704], [4.307, 8.291, 18.015], [1.314, 6.256, 17.522], [3.4, 11.608, 17.887], [0.271, 9.945, 17.715], [2.224, 15.055, 17.675], [-0.876, 13.317, 17.936], [2.282, 9.018, 20.815], [5.248, 11.116, 20.815], [1.293, 12.514, 20.815], [-1.674, 10.416, 20.815], [0.304, 16.01, 20.815], [-2.663, 13.912, 20.815], [4.259, 8.319, 23.791], [1.293, 6.221, 23.791], [3.27, 11.815, 23.791], [0.304, 9.717, 23.791], [2.282, 15.311, 23.791], [-0.685, 13.213, 23.791]]}, "work_of_adhesion_is_capped": "The calculated work to part is larger than the metal's own work of cohesion, so the work of adhesion is the latter. The work to part is the interface's, and a margin of under about 0.1 J/m² doesn't settle which would break first.", "notes_on_the_results": {"warnings": ["The first layer's atoms have moved sideways against one another by 1.4 Å in rms, so that layer has turned or rearranged under the rest of the film, and the results are for that structure. In PET-MAD this placing takes 1.00 J/m² to part, against a median of 1.00 for all 16."]}, "run_times": ["search of a film's placings with PET-MAD (96 atoms): 98 s on 16 vCPUs (AMD EPYC).", "r²SCAN+rVV10 relaxation of a slab, 5 runs (24 to 96 atoms): 31 to 139 s each on 16 vCPUs (AMD EPYC).", "r²SCAN+rVV10 levels of a slab (96 atoms): 37 s on 16 vCPUs (AMD EPYC)."]}